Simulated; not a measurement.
{"formula": "Zn3P2S8", "space_group": "P-4n2", "property": "surface energy and band edges", "of": {"face": "(1 0 0)", "termination": "half a plane of P2S4, with 2 S at 1.76 Å beneath it as cut"}, "method": {"name": "r²SCAN on a slab, with HSE06 for the band edges that are marked so", "program": "dft", "known_error": "In our tests on ten faces, ionisation energies were on average 0.4 eV off in HSE06 and 0.8 in r²SCAN, and up to 1.1 and 1.7 too low (MgO), and seven faces' affinities 0.3 and 0.4 eV off on average, and up to 0.9 and 1.2; the surface energy is untested."}, "notes": ["The band edges are the crystal's own, and leave out the face's states in the gap.", "The cut leaves half of one plane on each side, and a face that ends in a whole plane can have very different values.", "The cut breaks 2.8 P–S (2.10 Å) and 2.8 Zn–S (2.40 Å) bonds per nm², for the two new faces together.", "The slab is bare and stoichiometric. A learned potential (PET-OMat) chose its cut and starting positions, from which r²SCAN relaxed it, with its middle held. A reconstruction may have been missed.", "The remaining notes are on the crystal's structure and ground state.", "The gap in r²SCAN is typically 20 to 30% too narrow, by our tests."], "caution": "Some of these results are doubtful; see the notes after them.", "structure": {"cell": {"a": 7.833, "c": 9.096}, "sites": [["Zn", "2a", 0, 0, 0], ["Zn", "4h", 0, 0.5, 0.0154], ["P", "4f", 0.2423, 0.2577, 0.25], ["S", "8i", 0.0235, 0.7485, 0.8622], ["S", "8i", 0.0312, 0.237, 0.3749]], "relaxed_in": "r²SCAN", "starting_structure": "a measured one from the Crystallography Open Database", "slab": {"atoms": 78, "thickness_A": 23.5, "surface_cell": {"a": 7.83, "b": 9.1, "gamma": 90.0}}}, "values": {"surface_energy_J_per_m2": 0.48, "ionisation_energy_eV": 6.51, "electron_affinity_eV": 3.79, "ionisation_energy_hse06_eV": 6.92, "electron_affinity_hse06_eV": 3.47, "gap_at_face_eV": 1.34, "filled_surface_states_above_valence_top_eV": 0.59, "empty_surface_states_below_conduction_bottom_eV": 0.79, "tensile_surface_stress_averaged_over_directions_N_per_m": 0.4, "outer_atoms_move_out_from_slab_middle_A": {"P": -0.28, "S": {"least": -0.06, "greatest": 0.1}}}, "ground_state": {"method": "r²SCAN", "program": "dft", "energy_above_hull_meV_per_atom": 0, "magnetic_order": "none"}, "notes_on_the_results": {"notes": ["The face's states suggest that broken P–S bonds are left dangling, and a face that rebonds can have a far lower energy and other band edges."]}, "run_times": {"this_property": ["The learned potential PET-OMat, first guess at the structure, which DFT may not use (26 atoms): 11 s on 4 vCPUs (Intel Xeon).", "The learned potential PET-OMat, screening and relaxations of candidate slabs, 3 runs (at most 128 atoms): from 95 s (1 face) to 4.9 min (12 faces) on 16 vCPUs, summing to 9.9 min.", "r²SCAN relaxation in a fixed cell, 7 runs (cell with vacuum): from 43 s (52 atoms, 6 k-points, 8 steps) to 3.4 min (156 atoms, 6 k-points, 7 steps) on 16 vCPUs (AMD EPYC), summing to 10 min.", "r²SCAN single point, 14 runs: from 11 s (78 atoms, 2 k-points, cell with vacuum) to 6.2 min (156 atoms, 28 k-points, cell with vacuum) on 16 vCPUs (AMD EPYC), summing to 19 min.", "r²SCAN single point, 2 runs (26 atoms): 26 s (24 k-points) and 31 s (36 k-points) on 4 vCPUs (AMD EPYC).", "r²SCAN single point with band energies, 3 runs (cell with vacuum): from 2.2 min (78 atoms, 9 k-points, bands at 17 k-points) to 4.6 min (156 atoms, 6 k-points, bands at 17 k-points) on 16 vCPUs (AMD EPYC), summing to 10 min.", "r²SCAN single point with band energies (26 atoms, 3×3×3 k-mesh, bands at 1 k-point): 20 s on 4 vCPUs (AMD EPYC).", "HSE06 single point with band energies (26 atoms, 3×3×3 k-mesh, bands at 1 k-point): 40 s on 16 vCPUs (AMD EPYC).", "HSE06 single point, 2 runs (cell with vacuum): 17 min (52 atoms, 4 k-points) and 21 min (78 atoms, 2 k-points) on 16 vCPUs (AMD EPYC).", "HSE06 single point (104 atoms, 2 k-points, cell with vacuum): 12 min on 32 vCPUs (Intel Xeon).", "Together these used 30 vCPU-hours.", "These runs were for 4 cuts of its faces together."]}}